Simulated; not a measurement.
{"formula": "C14H8Li2O4", "space_group": "P2_1/c", "property": "Seebeck coefficient against doping and temperature", "of": {"carriers": "electrons"}, "method": {"name": "Boltzmann equation at a constant relaxation time, on HSE06's bands with spin–orbit coupling, as our own script fitted them to its levels and r²SCAN's", "program": "The DFT code and BoltzTraP2 26.3.1", "known_error": "In our only tests with gaps over 1 eV in r²SCAN, on three oxides and TiCoSb, whose gaps reach 2.2 eV, it fell short of all 14 measured coefficients, typically by a third. Our checks add no k-points between the lines that a note describes, so a value can occasionally be off by several times what they show, above all where many bands cross near an edge, as in a supercell."}, "notes": ["Each mass is that of one parabolic band with as many electrons and the same conductivity or Seebeck coefficient.", "While one sign of carrier conducts, the coefficient depends on how the relaxation time changes with energy, and not on its length. The second set of values has scattering in proportion to the density of states, which in doped crystals missed measurements by more, nearly always falling short, and sometimes had the wrong sign.", "The highest power factor is sought among the dopings of 10¹⁷ to 10²¹ per cm³ that give the coefficient the carriers' own sign, and leave the Fermi level within 0.5 eV of the gap.", "Doping only moves the Fermi level in the static crystal's bands, which is crude at 10²¹ per cm³. Phonon drag and polarons are left out, and whether the crystal can be so doped or so heated isn't calculated.", "The remaining notes are on the crystal's structure and ground state.", "The gap in r²SCAN+rVV10 is typically 20 to 30% too narrow, by our tests."], "caution": "Some of these results are doubtful; see the notes after them.", "structure": {"cell": {"a": 12.675, "b": 5.183, "c": 8.044, "beta": 98.77}, "sites": [["Li", "4e", 0.0103, 0.1095, 0.1515], ["H", "4e", 0.2284, 0.5936, 0.4264], ["H", "4e", 0.2566, 0.2007, 0.2049], ["H", "4e", 0.411, 0.6374, 0.3712], ["H", "4e", 0.4411, 0.1575, 0.1579], ["C", "4e", 0.1209, 0.6071, 0.1117], ["C", "4e", 0.2295, 0.5571, 0.0682], ["C", "4e", 0.2751, 0.74, 0.9737], ["C", "4e", 0.2908, 0.1549, 0.6312], ["C", "4e", 0.3794, 0.7152, 0.9451], ["C", "4e", 0.3959, 0.1774, 0.6043], ["C", "4e", 0.4435, 0.5089, 0.0124], ["O", "4e", 0.0782, 0.6788, 0.5666], ["O", "4e", 0.0785, 0.0571, 0.6971]], "relaxed_in": "r²SCAN+rVV10", "starting_structure": "a measured one from the Crystallography Open Database"}, "values": {"net_doping_per_cm3": [1e+18, 1e+19, 1e+20, 1e+21], "seebeck_coefficient_microvolt_per_K": {"300 K": [-681, -482, -284, -93], "600 K": [-730, -532, -333, -132], "900 K": [-751, -552, -354, -149]}, "seebeck_coefficient_with_scattering_by_density_of_states_microvolt_per_K": {"300 K": [-671, -473, -276, -102], "600 K": [-738, -539, -341, -146], "900 K": [-765, -566, -368, -167]}, "seebeck_coefficient_by_axis_microvolt_per_K": {"best conducting": {"300 K": [-685, -486, -288, -97], "600 K": [-732, -534, -335, -131], "900 K": [-750, -552, -352, -147]}, "second": {"300 K": [-665, -467, -268, -76], "600 K": [-723, -524, -326, -132], "900 K": [-754, -556, -358, -160]}, "third": {"300 K": [null, null, null, null], "600 K": [null, null, null, null], "900 K": [null, null, null, null]}}, "conductivity_over_relaxation_time_1e18_per_ohm_m_s": {"300 K": [0.0097, 0.097, 0.96, 8.4], "600 K": [0.0082, 0.082, 0.81, 7.3], "900 K": [0.0071, 0.071, 0.7, 6.4]}, "conductivity_over_relaxation_time_by_axis_1e18_per_ohm_m_s": {"best conducting": {"300 K": [0.023, 0.23, 2.3, 21], "600 K": [0.02, 0.2, 2.0, 18], "900 K": [0.017, 0.17, 1.7, 16]}, "second": {"300 K": [0.006, 0.06, 0.59, 4.4], "600 K": [0.0045, 0.045, 0.45, 3.8], "900 K": [0.0039, 0.039, 0.39, 3.5]}, "third": {"300 K": [null, null, null, null], "600 K": [null, null, null, null], "900 K": [null, null, null, null]}}, "fermi_level_above_the_conduction_band_bottom_eV": {"300 K": [-0.15, -0.09, -0.03, 0.06], "600 K": [-0.35, -0.23, -0.1, 0.04], "900 K": [-0.55, -0.37, -0.19, 0.02]}, "conductivity_mass_in_electron_masses": {"300 K": [2.9, 2.9, 2.9, 3.4], "600 K": [3.4, 3.5, 3.5, 3.9], "900 K": [4.0, 4.0, 4.0, 4.4]}, "seebeck_mass_in_electron_masses": {"300 K": [4.3, 4.3, 4.2, 3.3], "600 K": [3.1, 3.1, 3.1, 2.5], "900 K": [2.5, 2.4, 2.4, 2.0]}, "highest_power_factor_over_relaxation_time_1e10_W_per_m_K2_s": {"300 K": 10, "600 K": 14, "900 K": 15}, "doping_at_that_power_factor_per_cm3": {"300 K": 4e+20, "600 K": 5e+20, "900 K": 6e+20}, "seebeck_coefficient_at_that_power_factor_microvolt_per_K": {"300 K": -177, "600 K": -186, "900 K": -191}, "gap_of_these_bands_eV": 3.57}, "ground_state": {"method": "r²SCAN+rVV10", "program": "dft", "energy_above_hull_meV_per_atom": 144, "magnetic_order": "none"}, "notes_on_the_results": {"notes": ["The bands are r²SCAN's, corrected by a fit to HSE06's own levels at 35 k-points. Near the edges the fit misses a point that is left out of it by about 8 meV, on average.", "The bands have a gap of 3.57 eV.", "The sums count the calculated bands' states within 1.2 eV of the band edges, with BoltzTraP2's limit on the Fermi function's argument (fd._FD_XMAX) set to 60. For the second set, our script finds the mean squared velocity at each energy in bins of 0.005 meV, on up to eight randomly shifted k-meshes.", "BoltzTraP2 interpolated the bands from 1,084 k-points that symmetry leaves distinct, and misses further points near the edges by about 1 meV. The crystal's lattice planes lie up to 12.5 Å apart, so each k-point near a band edge was put on a line of 16 across the zone, at right angles to those planes. As a check, the sums were repeated with lines of half as many, and with a Fourier series that is smoother from one line to the next, each time with other random shifts. That changes the given tables of Seebeck coefficients and conductivities by 5% or less, with a coefficient's size taken as at least 86 μV/K and at most 500. The values along an axis are null wherever it conducts under 2% as well as the best, since the fit's errors of a few meV can exceed the bands' own dispersion along it.", "The values without an axis are for grains of all orientations side by side. In so low a symmetry the axes are the conductivity's principal ones, which are found anew at each doping and temperature. It can conduct under 5% as well along the third as it does at best, so the coefficient there is of little use."]}, "run_times": {"this_property": ["r²SCAN single point, 2 runs (56 atoms): 8 s (18 k-points) and 14 s (72 k-points) on 16 vCPUs (AMD EPYC).", "r²SCAN single point with band energies, 2 runs (56 atoms, 18 k-points): 9 s (bands at 24 k-points) and 16 s (bands at 62 k-points) on 16 vCPUs (AMD EPYC).", "r²SCAN+SOC single point with band energies, 6 runs (56 atoms, 18 k-points): from 20 s (bands at 4 k-points) to 2.5 min (bands at 59 k-points) on 16 vCPUs (Intel Xeon), summing to 6.9 min.", "Gaussian-process model of a hybrid's correction to the bands, 3 runs: 1 to 2 s each on 4 vCPUs (AMD EPYC), summing to 4 s.", "HSE06+SOC single point with band energies, 3 runs (56 atoms, 8 k-points, light settings): from 2.7 min (bands at 9 k-points) to 3.4 min (bands at 12 k-points) on 32 vCPUs (Intel Xeon), summing to 9.1 min.", "r²SCAN+SOC single point with band energies, 12 runs (56 atoms, 18 k-points): from 69 s to 5.2 min (both of those: bands at 79 k-points) on 16 vCPUs (Intel Xeon), summing to 36 min.", "BoltzTraP2, band interpolation and Boltzmann transport, 3 runs (56 atoms, 12 bands): from 27 s (548 irreducible k-points) to 44 s (1,084 irreducible k-points) on 4 vCPUs (AMD EPYC), summing to 1.8 min.", "Together these used 17 vCPU-hours."]}}